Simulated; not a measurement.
{"material": "amorphous Dy₀.₈Si₀.₂O₁.₆ on GaN", "family": "amorphous insulators on GaN and silicon carbide", "design": {"channel": "GaN", "host": "Dy", "guest": "Si", "share": 0.2, "nitrogen": 0}, "what": "one cell of amorphous Dy₀.₈Si₀.₂O₁.₆", "formula": "Dy32O64Si8", "method": "Quenched from the melt with the learned potential PET-MAD, which also gave the vibrations, and relaxed with its cell in r²SCAN (our DFT code). The gap with vibrations is from one snapshot, so its difference from the gap at rest is noisy. A gap is at Γ. It passes over one filled level for every 20 anions, and up to as many empty ones that are spread over fewer than ten atoms. The optical permittivity is from r²SCAN in VASP.", "check_against_measurements": {"summary": "Barriers for holes were compared with 18 photoemission values from three groups, mostly of simple oxides on GaN. A change of insulator within one group's values was 0.63 eV off, against 1.03 eV for predicting no change, but among the metal oxides alone it was hardly better than predicting no change. Barriers for electrons failed the same check (1.6 eV off, no better than no change), and oxynitrides, the interface's own dipole and the other properties are unchecked.", "properties": {"barrier for holes": {"bar": "missed, with an error in a change of 0.63 eV, where 0.5 was allowed and predicting no change gives 1.03", "least_change_taken_as_resolved": "0.65 eV"}}, "failed": {"barrier for electrons": "an error in a change of 1.63 eV, against a bar of 0.50 and 1.60 for predicting no change"}}, "known_limit": "Against 12 measured cases on GaN and SiC, ten of this method's conduction edges were within about 0.8 eV, as often high as low. MgO's was about 3 eV too low, and that of an oxide of Al and Ti 1.5 eV too high. So a change in the barrier for electrons between insulators was no better than predicting none. Where our DFT code holds a lanthanide's 4f shell in the core, it uses pslibrary's PAW files with an added f projector. That projector was set by agreement with VASP, so a repeat in VASP isn't wholly independent.", "caveats": ["The learned potential treated Dy as Y. DFT has Dy with its 4f shell in the core, so the edges leave out any 4f levels.", "By our own rule, a cell is partly crystallised if its cations' strongest Bragg peak is over half a perfect crystal's. Glassy ones have 0.15 to 0.4 of it, and some lie between.", "The hybrid's gaps of these glasses can miss those of real films by about 2 eV either way. Silica's is 9.9 eV against a measured 8.9 (Afanas'ev and Stesmans, 2000), and MgO's barriers on GaN are 2.3 eV for holes and 0.1 for electrons, against a measured 1.2 and 2.8 (Supardan and colleagues, 2019)."], "quench_ps": 13.8, "partly_crystallised": false, "density_g_cm3": 7.232, "optical_permittivity_zz": 3.524, "gap_ev": {"r2scan": 4.184, "hse06": 5.208, "dielectric_dependent_pbe0": 6.248, "dielectric_dependent_pbe0_with_vibrations": 5.936}, "cations": {"Dy": {"anions_around": 6.375, "median_bond_angstrom": 2.294}, "Si": {"anions_around": 4.0, "median_bond_angstrom": 1.634}}, "largest_force_left_ev_angstrom": 0.033, "structure_from_learned_potential": {"lattice_angstrom": [[11.424, 0.0, 0.0], [0.0, 11.424, 0.0], [0.0, 0.0, 11.424]], "sites_fractional": [["O", 0.6898, 0.6324, 0.3672], ["Dy", 0.8477, 0.9346, 0.9888], ["Dy", 0.2417, 0.7184, 0.9598], ["Dy", 0.6371, 0.4624, 0.2507], ["O", 0.247, 0.2577, 0.5225], ["O", 0.8449, 0.6455, 0.8174], ["O", 0.3762, 0.0777, 0.179], ["Dy", 0.1801, 0.5472, 0.2303], ["Dy", 0.5036, 0.9762, 0.0772], ["Si", 0.511, 0.8775, 0.4126], ["O", 0.7765, 0.1117, 0.9226], ["O", 0.0905, 0.619, 0.9116], ["Dy", 0.8889, 0.2195, 0.7943], ["Dy", 0.7242, 0.1882, 0.092], ["O", 0.1818, 0.0308, 0.4942], ["O", 0.151, 0.7228, 0.1527], ["O", 0.8807, 0.8722, 0.801], ["O", 0.6394, 0.0351, 0.2197], ["Dy", 0.0731, 0.2038, 0.5683], ["O", 0.9859, 0.913, 0.4445], ["Dy", 0.8162, 0.9696, 0.5466], ["Dy", 0.3879, 0.4645, 0.7868], ["O", 0.8534, 0.4488, 0.3496], ["O", 0.4658, 0.2472, 0.7277], ["O", 0.9544, 0.6475, 0.3243], ["Si", 0.7694, 0.0061, 0.2751], ["O", 0.1542, 0.1863, 0.1376], ["Si", 0.8986, 0.5394, 0.2489], ["O", 0.284, 0.1662, 0.938], ["Dy", 0.1914, 0.6578, 0.5601], ["O", 0.3856, 0.5842, 0.9743], ["O", 0.8155, 0.768, 0.6055], ["Dy", 0.9298, 0.612, 0.9976], ["O", 0.8527, 0.0465, 0.1661], ["O", 0.5115, 0.8319, 0.2769], ["O", 0.2328, 0.5358, 0.4156], ["O", 0.1823, 0.8009, 0.411], ["Dy", 0.5604, 0.6997, 0.9229], ["O", 0.7123, 0.2904, 0.7503], ["O", 0.8809, 0.2888, 0.1378], ["O", 0.7166, 0.509, 0.5975], ["Si", 0.195, 0.2172, 0.8404], ["Dy", 0.8615, 0.6034, 0.5005], ["O", 0.2356, 0.9075, 0.8646], ["Si", 0.4386, 0.5571, 0.106], ["O", 0.0395, 0.2191, 0.3818], ["Dy", 0.352, 0.3905, 0.4442], ["O", 0.6688, 0.0288, 0.681], ["O", 0.1222, 0.8436, 0.6242], ["Dy", 0.3482, 0.2689, 0.0989], ["O", 0.5337, 0.4498, 0.4025], ["O", 0.9127, 0.4281, 0.8996], ["Dy", 0.3033, 0.8183, 0.2466], ["O", 0.2477, 0.5759, 0.722], ["O", 0.4271, 0.9937, 0.4193], ["O", 0.1894, 0.1296, 0.7271], ["O", 0.6525, 0.8449, 0.0335], ["O", 0.4762, 0.9812, 0.88], ["O", 0.3489, 0.2701, 0.2941], ["Dy", 0.357, 0.1229, 0.5948], ["O", 0.6653, 0.772, 0.7744], ["O", 0.8003, 0.8726, 0.3047], ["O", 0.6665, 0.2745, 0.2618], ["O", 0.3814, 0.9524, 0.6831], ["O", 0.579, 0.5273, 0.8403], ["Dy", 0.5924, 0.1404, 0.8287], ["Dy", 0.5655, 0.6017, 0.506], ["Dy", 0.0045, 0.8312, 0.2529], ["Dy", 0.5601, 0.8818, 0.6585], ["O", 0.9829, 0.3339, 0.6717], ["O", 0.4912, 0.2188, 0.4913], ["Dy", 0.696, 0.7454, 0.202], ["Si", 0.3696, 0.9086, 0.8177], ["O", 0.8903, 0.7777, 0.0963], ["Dy", 0.073, 0.4851, 0.7623], ["O", 0.3422, 0.8609, 0.0656], ["Dy", 0.5089, 0.1548, 0.3174], ["O", 0.7909, 0.0884, 0.3909], ["O", 0.4117, 0.7716, 0.8226], ["O", 0.0321, 0.9672, 0.9613], ["Dy", 0.7492, 0.4764, 0.7868], ["Si", 0.1195, 0.9027, 0.4932], ["O", 0.7914, 0.5675, 0.1592], ["Dy", 0.2005, 0.1333, 0.3143], ["O", 0.6345, 0.9075, 0.4772], ["O", 0.1561, 0.9561, 0.2295], ["O", 0.0013, 0.4992, 0.1589], ["O", 0.3585, 0.6204, 0.2039], ["O", 0.475, 0.4225, 0.1306], ["O", 0.0225, 0.5838, 0.5997], ["Dy", 0.0644, 0.959, 0.7713], ["O", 0.5675, 0.6219, 0.1103], ["O", 0.4529, 0.4711, 0.6103], ["O", 0.9444, 0.0782, 0.6621], ["Dy", 0.5875, 0.3314, 0.6], ["Dy", 0.8704, 0.2569, 0.3193], ["Dy", 0.1947, 0.0178, 0.0477], ["O", 0.2237, 0.3539, 0.8114], ["O", 0.061, 0.215, 0.8943], ["O", 0.548, 0.1713, 0.0202], ["Si", 0.8064, 0.7641, 0.7484], ["O", 0.2179, 0.4143, 0.1019], ["O", 0.464, 0.7716, 0.502], ["Dy", 0.0479, 0.3256, 0.0584]]}, "structure_after_r2scan": {"lattice_angstrom": [[11.305, -0.006, -0.069], [-0.006, 11.436, -0.205], [-0.069, -0.205, 11.456]], "sites_fractional": [["O", 0.6929, 0.6324, 0.3699], ["Dy", 0.844, 0.9334, 0.9917], ["Dy", 0.25, 0.718, 0.9663], ["Dy", 0.6357, 0.4663, 0.2485], ["O", 0.2446, 0.2559, 0.5266], ["O", 0.8376, 0.6538, 0.8278], ["O", 0.3745, 0.0775, 0.1838], ["Dy", 0.1839, 0.5513, 0.2283], ["Dy", 0.5031, 0.9755, 0.0766], ["Si", 0.513, 0.878, 0.4123], ["O", 0.7694, 0.107, 0.9281], ["O", 0.0963, 0.6314, 0.8962], ["Dy", 0.8814, 0.2007, 0.7926], ["Dy", 0.721, 0.1888, 0.097], ["O", 0.1854, 0.0293, 0.495], ["O", 0.1441, 0.724, 0.1475], ["O", 0.8785, 0.8762, 0.802], ["O", 0.6385, 0.037, 0.2202], ["Dy", 0.0697, 0.1997, 0.5723], ["O", 0.9884, 0.9122, 0.4453], ["Dy", 0.8201, 0.9638, 0.5387], ["Dy", 0.3923, 0.4525, 0.7828], ["O", 0.8584, 0.4501, 0.3444], ["O", 0.4622, 0.2545, 0.7342], ["O", 0.9558, 0.6507, 0.3252], ["Si", 0.769, 0.0112, 0.2789], ["O", 0.1515, 0.1897, 0.1411], ["Si", 0.9007, 0.541, 0.2463], ["O", 0.2815, 0.1631, 0.9411], ["Dy", 0.1846, 0.6528, 0.5594], ["O", 0.3913, 0.5771, 0.9607], ["O", 0.8145, 0.7639, 0.6068], ["Dy", 0.9441, 0.6193, 0.999], ["O", 0.8528, 0.0545, 0.1735], ["O", 0.5128, 0.8323, 0.2758], ["O", 0.229, 0.5342, 0.4126], ["O", 0.1839, 0.7984, 0.4076], ["Dy", 0.5661, 0.6942, 0.9149], ["O", 0.7115, 0.2888, 0.7663], ["O", 0.8788, 0.2932, 0.1361], ["O", 0.7229, 0.4975, 0.5926], ["Si", 0.193, 0.2119, 0.8423], ["Dy", 0.86, 0.5997, 0.497], ["O", 0.2352, 0.9064, 0.8663], ["Si", 0.4405, 0.5569, 0.0949], ["O", 0.0373, 0.2158, 0.3877], ["Dy", 0.3499, 0.3927, 0.4522], ["O", 0.667, 0.0407, 0.684], ["O", 0.1243, 0.8425, 0.6224], ["Dy", 0.3478, 0.2679, 0.1033], ["O", 0.5119, 0.4738, 0.3831], ["O", 0.928, 0.44, 0.9049], ["Dy", 0.3039, 0.8255, 0.2474], ["O", 0.2515, 0.553, 0.7019], ["O", 0.4268, 0.9936, 0.4216], ["O", 0.1904, 0.1249, 0.7259], ["O", 0.6515, 0.8429, 0.0336], ["O", 0.4766, 0.98, 0.8812], ["O", 0.3487, 0.2723, 0.2984], ["Dy", 0.3556, 0.1199, 0.5924], ["O", 0.6609, 0.7776, 0.7698], ["O", 0.8003, 0.8789, 0.308], ["O", 0.6638, 0.2779, 0.2682], ["O", 0.3804, 0.9505, 0.6845], ["O", 0.5902, 0.5218, 0.8295], ["Dy", 0.5851, 0.1439, 0.8365], ["Dy", 0.5671, 0.6003, 0.508], ["Dy", 0.0049, 0.8313, 0.2547], ["Dy", 0.5625, 0.8892, 0.6563], ["O", 0.9694, 0.3269, 0.6781], ["O", 0.4906, 0.2225, 0.495], ["Dy", 0.6991, 0.7456, 0.1995], ["Si", 0.369, 0.9054, 0.8171], ["O", 0.8851, 0.7817, 0.1013], ["Dy", 0.077, 0.4807, 0.7611], ["O", 0.3395, 0.8661, 0.0679], ["Dy", 0.5081, 0.1565, 0.3204], ["O", 0.7899, 0.0947, 0.3965], ["O", 0.4093, 0.7684, 0.8252], ["O", 0.0293, 0.9637, 0.9647], ["Dy", 0.7668, 0.4738, 0.7827], ["Si", 0.124, 0.9007, 0.4935], ["O", 0.7918, 0.5688, 0.1583], ["Dy", 0.1993, 0.1369, 0.3164], ["O", 0.6369, 0.9142, 0.4772], ["O", 0.1557, 0.9587, 0.2312], ["O", 0.0047, 0.5017, 0.1564], ["O", 0.3533, 0.6314, 0.1806], ["O", 0.4738, 0.4241, 0.1247], ["O", 0.0183, 0.5783, 0.6035], ["Dy", 0.0645, 0.9551, 0.7742], ["O", 0.5701, 0.6213, 0.1029], ["O", 0.4648, 0.4642, 0.6077], ["O", 0.945, 0.0701, 0.6607], ["Dy", 0.5944, 0.3255, 0.6117], ["Dy", 0.8713, 0.258, 0.3173], ["Dy", 0.1929, 0.0183, 0.0505], ["O", 0.2201, 0.3486, 0.8179], ["O", 0.0561, 0.2043, 0.892], ["O", 0.5406, 0.1731, 0.0272], ["Si", 0.8037, 0.7659, 0.7495], ["O", 0.2179, 0.4151, 0.0992], ["O", 0.4708, 0.7735, 0.5002], ["Dy", 0.0457, 0.327, 0.0534]]}, "run_times": ["r²SCAN and HSE06 on the channel's crystal in our DFT code (4 atoms): 11 s on 16 vCPUs (Intel Xeon).", "melt, quench and vibrations of the glass with PET-MAD, 6 runs (104 atoms): 2,718 to 3,386 s each on 4 vCPUs (AMD EPYC).", "r²SCAN relaxation of the glass in our DFT code, 6 runs (104 atoms): 102 to 587 s each on 16 vCPUs (AMD EPYC, Intel Xeon).", "levels of the glass in our DFT code, once with HSE06 and twice with dielectric-dependent PBE0, 6 runs (104 atoms): 257 to 673 s each on 16 vCPUs (AMD EPYC, Intel Xeon).", "melt and quench of the insulator on the channel with PET-MAD, 10 runs (281 atoms): 924 to 1,622 s each on 16 vCPUs (AMD EPYC, Intel Xeon).", "r²SCAN relaxation of the stack in our DFT code, 10 runs (371 atoms): 361 to 943 s each on 16 vCPUs (AMD EPYC, Intel Xeon)."]}